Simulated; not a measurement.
{"formula": "Y4Zr3O12", "space_group": "P1", "property": "band gap under pressure", "method": {"name": "r²SCAN, from cells of slightly less and more volume with the shape and atoms relaxed, at 0 K", "program": "dft", "known_error": "In our tests of r²SCAN on nine mostly stiff crystals without moments, the gap's dE/d ln V was on average 1.0 eV from the measured one and its dE/dP 7 meV per GPa, though a soft crystal's error per GPa can be many times that."}, "notes": ["The remaining notes are on the crystal's structure and ground state.", "The gap in r²SCAN is typically 20 to 30% too narrow, by our tests."], "caution": "The crystal's structure or ground state is in some doubt; see the notes after the results.", "structure": {"cell": {"a": 6.373, "b": 6.394, "c": 6.392, "alpha": 98.85, "beta": 99.26, "gamma": 99.69}, "sites": [["Y", "1a", 0, 0, 0], ["Y", "1a", 0.0912, 0.2527, 0.5551], ["Y", "1a", 0.3928, 0.7812, 0.7246], ["Y", "1a", 0.5581, 0.0796, 0.2558], ["Zr", "1a", 0.3122, 0.5295, 0.1651], ["Zr", "1a", 0.7021, 0.3934, 0.8627], ["Zr", "1a", 0.8401, 0.7004, 0.4696], ["O", "1a", 0.0188, 0.3544, 0.954], ["O", "1a", 0.106, 0.9509, 0.679], ["O", "1a", 0.1141, 0.5733, 0.4223], ["O", "1a", 0.2724, 0.2283, 0.2738], ["O", "1a", 0.2769, 0.8077, 0.0493], ["O", "1a", 0.3815, 0.4461, 0.8044], ["O", "1a", 0.5209, 0.783, 0.4239], ["O", "1a", 0.6262, 0.0795, 0.9188], ["O", "1a", 0.6447, 0.4837, 0.1815], ["O", "1a", 0.7534, 0.3165, 0.5493], ["O", "1a", 0.7715, 0.7043, 0.7838], ["O", "1a", 0.8764, 0.9546, 0.2981]], "relaxed_in": "r²SCAN", "starting_structure": "a calculated one from the Materials Project"}, "values": {"gap_slope_with_pressure_meV_per_GPa": 7.2, "gap_slope_with_log_volume_eV": -1.26, "least_direct_gap_slope_with_log_volume_eV": -2.87, "hydrostatic_bulk_modulus_GPa": 174}, "ground_state": {"method": "r²SCAN", "program": "dft", "energy_above_hull_meV_per_atom": 7, "band_gap_eV": 4.84, "magnetic_order": "none"}, "notes_on_the_results": {"notes": ["With 2% less and more volume (steps of 0.02 in ln V), and the shape and atoms relaxed, the pressure changes by +3.69 and −3.29 GPa, which is a bulk modulus of 174 GPa. Each 1% of volume changes a by 0.24%, b by 0.43% and c by 0.34%, and the angles too.", "The r²SCAN gap changes by +27 meV when squeezed and by −23 meV when stretched, so dE/d ln V is −1.26 eV and dE/dP is 7.2 meV per GPa.", "The least direct gap changes by +57 meV when squeezed and by −57 meV when stretched, so its dE/d ln V is −2.87 eV and its dE/dP is 16.4 meV per GPa.", "The remaining notes are on the crystal's structure and ground state.", "The crystal lies 7 meV per atom above another structure of this formula, one from the Materials Project in space group P-1."]}, "run_times": {"this_property": ["r²SCAN relaxation in a fixed cell, 11 runs (19 atoms, 168 k-points): from 36 s (3 steps) to 67 s (5 steps) on 16 vCPUs (AMD EPYC), summing to 9.2 min.", "r²SCAN single point with band energies, 3 runs (19 atoms, 48 k-points): from 14 s (bands at 77 k-points) to 16 s (bands at 78 k-points) on 16 vCPUs (AMD EPYC), summing to 45 s.", "Together these used 2.7 vCPU-hours."]}}